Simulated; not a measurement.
{"formula": "Ag7Au2In2", "space_group": "C2/m", "property": "Mössbauer parameters", "of": {"nucleus": "197Au"}, "method": {"name": "r²SCAN", "program": "dft", "known_error": "Those of linear gold(I) were 11 to 38% too small, and those of square-planar gold(III) up to 1.9 mm/s off, most of all where the measured one is near zero."}, "notes": ["Spin–orbit coupling is left out, which can move the gradients at and beside Au and In. In our tests it moved some heavy elements' by next to nothing, and Bi's in Bi₂Se₃ by over half."], "values": {"sites": {"Au": {"isomer_shift_mm_per_s": null, "quadrupole_splitting_mm_per_s": 1.42, "Vzz_1e21_V_per_m2": 13.4, "asymmetry": 0.04, "Vzz_axis": "towards a neighbouring Ag"}}}, "structure": {"cell": {"a": 9.564, "b": 9.639, "c": 5.048, "beta": 116.23}, "sites": [["Ag", "2a", 0, 0, 0], ["Ag", "4i", 0.4135, 0, 0.188], ["Ag", "8j", 0.1681, 0.2446, 0.1645], ["Au", "4i", 0.246, 0, 0.556], ["In", "4h", 0, 0.1989, 0.5]], "relaxed_in": "r²SCAN", "starting_structure": "a calculated one from the Alexandria database"}, "ground_state": {"method": "r²SCAN", "program": "dft", "energy_above_hull_meV_per_atom": 97, "magnetic_order": "none"}, "notes_on_the_results": {"notes": ["The parameters are for atoms at rest. Velocities are for the γ ray of 77.3 keV. The splitting has the sign of eQVzz, for the ground level's tabulated quadrupole moment Q of +547 mb (Stone, IAEA, INDC(NDS)-0833, 2021).", "At Au the isomer shift comes out as +2.08 mm/s.", "By Löwdin's projections in the DFT code, Au's d orbitals hold 9.77 electrons, and dxy + dx²−y² − (dxz + dyz)/2 − dz² is −0.01, with z along the axis of Vzz. These counts move charge from anions to cations, so they compare only between sites with like neighbours, and to about 0.03 electron. A positive imbalance makes Vzz more positive, but uneven p orbitals, which aren't counted, often outweigh it.", "The isomer shift is against a source in Pt, from the density at the nucleus by a straight line that is fitted to the measured shifts of 12 sites. It misses those by nearly a fifth of their range, so the shift isn't given as a value."]}, "run_times": {"this_property": ["r²SCAN single point with electric field gradients (11 atoms, 968 k-points): 38 s on 16 vCPUs (Intel Xeon).", "r²SCAN single point with electric field gradients on a coarser k-mesh as a check (11 atoms, 486 k-points): 63 s on 4 vCPUs (Intel Xeon).", "r²SCAN single point (11 atoms, 486 k-points): 38 s on 16 vCPUs (Intel Xeon).", "Together these used 24 vCPU-minutes."]}}